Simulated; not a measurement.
{"formula": "CaPtAl4", "space_group": "Cmcm", "property": "optical response and colour of a metal", "method": {"name": "r²SCAN", "program": "dft", "known_error": "In our tests on 21 metals, its reflectance near 633 nm missed the measured one by 4 percentage points in the median, but by 19 to 28 in copper, TiN and AuAl₂, and in an earlier test by 38 in VN."}, "notes": ["The spectrum is that of independent particles, without local fields or spin–orbit coupling. The free electrons' damping isn't calculated, but taken as 0.1 eV. The transitions between bands are smeared by 0.1 eV, and their lifetimes, which would smooth peaks and dips, are left out.", "A reflectance is a flat surface's at normal incidence, and the colour is that of its mirror reflection in daylight. They and ε are means over polarisations. The film is free-standing and has that mean ε, and the sunlight is AM1.5G. The sphere is far smaller than the wavelength, and a value for a range is a mean over photon energy. The dip is the lowest clear local minimum from 390 to 750 nm, and its place is only rough.", "The lowest plasmon is taken as the first energy at which ε₁ rises through zero with an ε₂ under 2, or under 5 if that zero is sharp. The strongest peak of energy loss can lie far higher. Over 8 eV ε₁ often grazes zero, so the plasmon can be many eV wide, and another zero could have counted. Its energy hasn't been tested against measurement."], "structure": {"cell": {"a": 4.191, "b": 15.742, "c": 6.807}, "sites": [["Ca", "4c", 0, 0.3778, 0.25], ["Pt", "4c", 0, 0.7244, 0.25], ["Al", "4a", 0, 0, 0], ["Al", "4c", 0, 0.5694, 0.25], ["Al", "8f", 0, 0.1848, 0.0525]], "relaxed_in": "r²SCAN", "starting_structure": "a calculated one from the Open Quantum Materials Database"}, "values": {"unscreened_plasma_energy_of_free_electrons_eV": 5.18, "least_unscreened_plasma_energy_over_polarisations_eV": 3.61, "polarisation_of_plasmon_and_onset": "along a", "lowest_plasmon_eV": 15.29, "interband_onset_eV": null, "reflectance_percent": {"450 nm": 58, "550 nm": 59, "633 nm": 60, "650 nm": 60}, "permittivity_at_633_nm": {"ε1": -4.6, "ε2": 19}, "dip_in_reflectance": {"wavelength_nm": 500, "reflectance_percent": 56}, "interband_ε2": {"0.5 eV": 62, "0.75 eV": 45, "1 eV": 36, "1.25 eV": 31, "1.5 eV": 26, "2 eV": 19, "3 eV": 16, "5 eV": 5.8}, "plasmonic_quality_−ε1/ε2_at_633_nm": 0.24, "colour_CIELAB": {"L*": 81, "a*": 2, "b*": 1, "C*": 2}, "sunlight_absorbed_by_an_opaque_piece_percent": 35, "daylight_through_a_10_nm_film_percent": 23, "width_of_hyperbolic_range_eV": 0.0, "absorption_of_a_small_sphere_in_water_um2_per_um3": {"400 to 700 nm": 15, "700 to 1350 nm": 4.5}, "mean_interband_ε2_from_800_to_2500_nm": 39}, "ground_state": {"method": "r²SCAN", "program": "dft", "energy_above_hull_meV_per_atom": 71, "magnetic_order": "none"}, "notes_on_the_results": {"notes": ["The free electrons' plasma energy is 5.18 eV (6.3 along a, 3.6 along b and 5.3 along c). The plasmon is given for light polarised along a, where the crystal conducts best. With the transitions between bands, the lowest plasmon lies at 15.29 eV, where that polarisation's ε₁ rises through zero and ε₂, with the free electrons' part, is 0.47.", "For light polarised along a, the ε₂ of the transitions between bands is already over 1 at 0.3 eV, the lowest energy that is looked at, so no onset is given. A clear window, in which it stays under 1 just above the plasmon, is looked for only where the plasmon lies under 5 eV.", "At 633 nm, by axis, ε is −9.0 + 17i along a, 3.6 + 22i along b and −8.5 + 19i along c. Depending on the polarisation, it reflects 63% along a, 53% along b and 63% along c, a contrast of 10 points.", "The absorption of a small sphere of it in water has no strong, clear peak between 0.5 and 5 eV, but rises to 91 μm² per μm³ by 5 eV. The sphere's plasmon needs ε₁ near −3.5 and a small ε₂.", "From 1.60 eV to 2.63 eV, ε₁ is negative for one polarisation and positive for another. But to count as hyperbolic it has to be larger in size than ε₂ in both, and no such range is 0.05 eV wide. Within that stretch it comes nearest at 1.88 eV, where ε is −9.9 + 17i along a, 3.7 + 22i along b and −9.9 + 19i along c."]}, "run_times": {"this_property": ["r²SCAN single point with independent-particle optics (12 atoms, 360 k-points, 180-point k-mesh for the optics, 128 bands, k·p interpolation between the k-points): 1.8 min on 4 vCPUs (AMD EPYC)."]}}